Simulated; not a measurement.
{"formula": "Fr2PoO3", "space_group": "P-3", "property": "refractive index and optical absorption", "method": {"name": "r²SCAN+rVV10 by independent particles, moved to HSE06's gap, without excitons, local fields, phonons or spin–orbit coupling", "program": "dft", "known_error": "In our tests on 54 crystals with direct gaps over 1.2 eV, it missed the refractive index measured below the gap by 3% on average, while Abbe numbers were about a quarter too high, and absorption near the edge was often only half the measured."}, "notes": ["If p, d or f levels of Po form a band edge, spin–orbit coupling mixes them, which can brighten a weak or forbidden transition, though not one that parity forbids, and can shrink the spread between polarisations.", "Coordinates of k are in the reciprocal axes of the conventional cell.", "The remaining notes are on the crystal's structure and ground state.", "Nearly all the compounds of Fr and Po from which the hull is built are copies of like elements' compounds, so a missing competing phase is likelier than usual."], "caution": "Some of these results are doubtful; see the notes after them.", "values": {"refractive_index_at_long_wavelengths": 1.85, "electronic_permittivity": 3.42, "refractive_index_at_589_nm": 1.89, "refractive_index_at_589_nm_by_polarisation": {"across c": 1.92, "along c": 1.84}, "birefringence_at_long_wavelengths": 0.074, "birefringence_at_589_nm": 0.085, "abbe_number": 27, "onset_of_direct_absorption_at_1_per_μm_eV": 4.55, "onset_above_band_gap_eV": 0.18, "onset_of_direct_absorption_at_10_per_μm_eV": 4.76, "direct_absorption_at_589_nm_per_μm": 0, "efficiency_of_an_ideal_solar_cell_0.5_μm_thick_by_direct_absorption_percent": 0.0}, "structure": {"cell": {"a": 6.931, "c": 7.942}, "sites": [["Fr", "1a", 0, 0, 0], ["Fr", "1b", 0, 0, 0.5], ["Fr", "2d", "1/3", "2/3", 0.1209], ["Po", "2d", "1/3", "2/3", 0.6407], ["O", "6g", 0.1183, 0.3912, 0.7576]], "relaxed_in": "r²SCAN+rVV10", "starting_structure": "a guess, made by putting other elements into another crystal's structure, with its cell estimated from like compounds, by learned potentials and a fit to DFT's volumes"}, "ground_state": {"method": "r²SCAN+rVV10", "program": "dft", "energy_above_hull_meV_per_atom": 0, "magnetic_order": "none"}, "notes_on_the_results": {"notes": ["Every transition is moved up by 0.85 eV, which makes the least direct gap 4.53 eV, as in HSE06. The band gap in HSE06 is 4.37 eV, and without phonons nothing is absorbed between the two.", "The transition across r²SCAN+rVV10's least direct gap, at a point near k = (0.28, 0.33, 0.38), is weak: its Kane energy 2|p|²/m is 0.16 eV, as a mean over polarisations (0.24 across c and 0.00 along c). That is summed over the 2 transitions within about 0.03 eV of the lowest. The first transition at that point whose mean Kane energy is 1 eV or more lies 1.41 eV higher.", "Some polarisation reaches 1 per μm at 4.54 eV, and at 4.65 eV all of them do, a spread of 0.11 eV. By axis, it is first reached at 4.54 eV across c and 4.65 eV along c.", "Up to 12 eV, the mean ε₂, smoothed by 0.1 eV, has 5 peaks, of which the lowest in energy and the most prominent are 2.4 at 5.1 eV, 3.3 at 6.1 eV, 3.6 at 7.6 eV and 3.7 at 8.2 eV.", "Spin–orbit coupling, which is left out, narrows the least direct gap by 0.08 eV, and may move the onsets by as much.", "The onsets share the error of HSE06's gap. In our tests on crystals other than halides to which it gave 4 to 6 eV, HSE06 missed 14 measured band gaps by 0.4 eV on average, nearly always too narrow, and 28 edges of absorption by as much, either way.", "The remaining notes are on the crystal's structure and ground state.", "Spin–orbit coupling narrows the gap in r²SCAN+rVV10 little, if at all. In our tests on such compounds of Pb, Bi or Po, that gap was typically 20 to 30% narrower than HSE06's, which may itself be too wide."]}, "run_times": {"this_property": ["HSE06 single point with band energies (12 atoms, 18 k-points, bands at 5 k-points): 23 s on 16 vCPUs (AMD EPYC).", "r²SCAN+rVV10 single point with independent-particle optics, 2 runs (12 atoms, 4×4×4 k-mesh): 43 s (1 k-point for the optics, 30 empty bands) and 19 min (60 empty bands, k·p interpolation between the k-points) on 4 vCPUs (Intel Xeon).", "Together these used 84 vCPU-minutes."]}}